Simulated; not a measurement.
{"formula": "VMnRh2", "space_group": "P4/mmm", "property": "plasma frequency and Fermi velocity", "method": {"name": "r²SCAN", "program": "The DFT code and BoltzTraP2 26.3.1", "known_error": "In our tests on 28 metals, its plasma frequencies missed the measured ones by 13% in the median and were mostly too high, most of all in the magnets Fe and FeSn, at 1.7 and 2.6 times the measured."}, "notes": ["BoltzTraP2 interpolated the bands from 336 irreducible k-points. The sums over the Fermi surface are at 300 K, without spin–orbit coupling. The plasma frequency is Drude's, unscreened. All electrons are taken to have one mean free path λ, which isn't calculated. Correlations that make electrons heavier are left out.", "These are the figures of the magnetic order that is given, and can change much with that order.", "The remaining notes are on the crystal's structure and ground state.", "r²SCAN can give a metal moments that are too large, or that the real one lacks, and can choose the wrong order."], "structure": {"cell": {"a": 3.91, "c": 3.568}, "sites": [["V", "1a", 0, 0, 0], ["Mn", "1c", 0.5, 0.5, 0], ["Rh", "2e", 0, 0.5, 0.5]], "relaxed_in": "r²SCAN", "starting_structure": "a calculated one from the Open Quantum Materials Database"}, "values": {"plasma_frequency_eV": 5.23, "rms_fermi_velocity_1e5_m_per_s": 3.64, "resistivity_times_mean_free_path_1e-16_ohm_m2": 7.33, "lowest_plasma_frequency_eV": 4.87, "highest_plasma_frequency_eV": 5.89, "resistivity_times_mean_free_path_along_best_axis_1e-16_ohm_m2": 6.03, "resistivity_times_mean_free_path_along_worst_axis_1e-16_ohm_m2": 8.21, "spin_polarisation_of_current_percent": -18}, "ground_state": {"method": "r²SCAN", "program": "dft", "energy_above_hull_meV_per_atom": 60, "magnetic_order": "ferrimagnetic"}, "notes_on_the_results": {"notes": ["The plasma frequency is 4.87 eV in the ab plane and 5.89 along c, with a root mean square of 5.23.", "The resistivity times λ is 8.21 × 10⁻¹⁶ Ω m² in the ab plane and 6.03 along c, with a harmonic mean of 7.33.", "The mean plasma frequency is 3.34 eV for the majority spin and 4.03 eV for the minority spin, which add in squares. In these sums the two spins have 0.51 and 0.57 states per eV and atom, with root-mean-square velocities of 3.37 and 3.87 × 10⁵ m/s. With one relaxation time, the current's spin polarisation is 18%, in favour of the minority spin."]}, "run_times": {"this_property": ["r²SCAN single point with band energies (4 atoms, 3,744 k-points, bands at 135 k-points, spin-polarised): 29 s on 4 vCPUs (AMD EPYC).", "r²SCAN single point with band energies, 2 runs (4 atoms, 3,744 k-points, spin-polarised): 14 s (bands at 336 k-points) and 29 s (bands at 320 k-points) on 16 vCPUs.", "BoltzTraP2, band interpolation and Boltzmann transport, 2 runs (4 atoms): 11 s (12 bands, 135 irreducible k-points) and 13 s (13 bands, 336 irreducible k-points) on 4 vCPUs (AMD EPYC).", "Together these used 15 vCPU-minutes."]}}